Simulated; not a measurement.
{"material": "amorphous In₇₇Hf₂₃ oxide", "family": "amorphous oxide semiconductors", "design": {"base": "In", "second": "Hf", "second_percent": 23, "third": null, "third_percent": 0, "fourth": null, "fourth_percent": 0}, "nominal_atomic_percent": {"Hf": 8.8, "In": 29.45, "O": 61.76}, "method": "One cell of this glass, which learned potentials quenched from the melt and DFT then relaxed. One cell's values scatter about the glass's. Springs kept the hot anions from pairing. So fast a quench leaves more disorder than a real glass has, and the composition may really crystallise or unmix. VASP then calculated the cells in r²SCAN+rVV10 at one k-point, without spin. A cell counts as relaxed if no force is over 0.15 eV/Å. A learned potential proposes how the ions follow a strain or a field, and directions in which it slides are pinned. That can leave one cell's modulus a fifth too high. The moduli are Voigt's averages, an upper bound. Neighbours are counted within 1.32 times the cation's usual distance to its three nearest anions, and their means are over the cations. The mean bond length averages each kind of bond's median. The formation energy is from the elements' crystals and molecules, whose runs had their own cutoff and k-meshes, with no correction. The electrons' responses are plain r²SCAN's. ε∞ is from our DFT code, by perturbation theory on a 3×3×3 mesh, with the cells as VASP had relaxed them. The ions' part of κ is VASP's, with Born charges from a finite field at one k-point. The spectrum is VASP's, of independent electrons on a 3×3×3 mesh, with the empty bands raised by HSE06's shift. Tauc's line is fitted where α is 30,000 to 200,000 per cm, and no gap is given where it ends well below the cells' lowest transitions. The index is at 633 nm, from our DFT code's ε∞, with that spectrum's dispersion.", "check_against_measurements": {"summary": "Against measurements on dense films and bulk glasses of oxides and oxynitrides, this method's mean error, and its root-mean-square error in a change, were: density 1% low and 5% (45 cases); Young's modulus 18% low and 21% (29 cases); index 1% high and 3% (34 cases); dielectric constant κ 3% low and 37% (76 cases); Tauc gap 13% low and 23% (31 cases, and 1 with no value). Over amorphous materials of all sorts, they were 1% high and 2% for 50 bond lengths, and 1% high and 13% for 53 coordination numbers. No formation energy or thermal conductivity was compared. Those cases had ε∞ from VASP's finite field at one k-point, so the index and κ with our DFT code's ε∞ haven't been compared with measurements.", "properties": {"density": {"bar": "met", "least_change_taken_as_resolved": "12%"}, "Young's modulus": {"bar": "missed, with an error in a change of 21% (23% among films), against a bar of 11% and 64% for predicting no change", "least_change_taken_as_resolved": "26%"}, "refractive index": {"bar": "missed, with an error in a change of 4.1% among films, against a bar of 3.5% and 19% for predicting no change", "least_change_taken_as_resolved": "7%"}, "dielectric constant κ": {"bar": "missed, with an error in a change of 37% (45% among films), against a bar of 15% and 90% for predicting no change", "least_change_taken_as_resolved": "57%"}, "mean bond length": {"bar": "missed, with an error in a change of 2.7% among films, against a bar of 2% and 22% for predicting no change", "least_change_taken_as_resolved": "4%"}, "mean coordination number": {"bar": "missed, with an error in a change of 13% (15% among films), against a bar of 10% and 69% for predicting no change", "least_change_taken_as_resolved": "17%"}}}, "atoms_in_the_cell": {"Hf": 9, "In": 30, "O": 63}, "density_g_per_cm3": 7.634, "youngs_modulus_gpa": 128.804, "mean_coordination": 5.872, "mean_bond_length_angstrom": 2.149, "formation_energy_ev_per_atom": -2.269, "static_dielectric_constant": 19.66, "refractive_index": 2.174, "bulk_modulus_gpa": 128.792, "shear_modulus_gpa": 48.302, "electronic_dielectric_constant": 4.509, "hse06_gap_between_levels_at_gamma_ev": 2.548, "failures": [], "structure_from_the_learned_potential": {"cubic_cell_side_angstrom": 10.979, "positions_angstrom": {"Hf": [[2.064, 3.056, 2.237], [1.805, 9.093, 10.658], [2.135, 0.297, 7.704], [5.843, 4.882, 7.721], [1.567, 6.74, 1.907], [7.285, 0.053, 0.255], [9.391, 2.578, 1.355], [10.593, 4.7, 4.339], [3.451, 3.116, 5.386]], "In": [[5.75, 2.017, 2.786], [0.234, 10.735, 2.034], [8.166, 2.082, 5.856], [0.385, 3.281, 7.462], [9.385, 7.964, 1.515], [10.339, 5.334, 10.175], [7.477, 4.549, 3.437], [4.869, 10.599, 4.873], [4.399, 5.027, 1.527], [10.015, 10.962, 9.073], [8.258, 10.766, 3.22], [6.859, 10.629, 8.014], [7.06, 5.27, 10.891], [7.492, 7.483, 4.925], [8.232, 7.872, 9.007], [4.788, 8.056, 7.22], [0.592, 8.216, 8.001], [5.114, 8.082, 10.391], [3.376, 0.205, 1.509], [9.866, 9.421, 5.619], [2.054, 9.269, 4.698], [5.154, 8.7, 2.354], [4.618, 6.544, 4.471], [8.111, 2.688, 9.153], [8.973, 5.451, 7.146], [0.47, 1.443, 4.598], [1.558, 2.21, 10.266], [1.795, 6.321, 5.896], [2.808, 5.587, 9.479], [4.763, 2.311, 10.193]], "O": [[3.075, 2.172, 0.695], [1.853, 2.145, 6.334], [6.168, 10.876, 3.232], [1.165, 4.189, 9.402], [2.199, 4.899, 1.486], [10.919, 9.113, 9.847], [8.25, 9.932, 9.52], [8.386, 1.123, 7.734], [4.663, 1.688, 4.808], [0.079, 10.267, 7.303], [0.96, 8.74, 1.725], [3.235, 5.101, 5.036], [9.657, 3.935, 8.47], [7.72, 1.422, 1.688], [3.342, 7.834, 5.649], [7.395, 3.833, 6.904], [2.851, 10.676, 5.979], [6.329, 4.017, 1.649], [10.744, 6.356, 1.019], [8.517, 0.048, 5.245], [8.354, 7.005, 10.966], [8.801, 5.624, 5.021], [4.044, 4.298, 10.505], [0.303, 10.325, 4.246], [7.438, 5.947, 8.632], [10.016, 1.262, 2.909], [10.049, 6.753, 8.558], [6.39, 0.959, 9.613], [6.159, 8.671, 8.756], [5.388, 10.064, 6.769], [5.287, 0.995, 0.931], [3.762, 9.315, 0.477], [3.657, 6.963, 2.589], [0.763, 6.221, 3.735], [9.184, 10.065, 1.358], [2.425, 9.533, 8.743], [9.428, 4.077, 2.786], [10.128, 2.774, 5.59], [8.457, 8.229, 6.701], [3.217, 1.432, 8.97], [0.592, 8.09, 5.835], [3.545, 9.882, 3.246], [8.805, 4.057, 0.002], [9.122, 1.334, 10.535], [7.177, 2.692, 4.172], [5.894, 6.425, 6.27], [6.455, 9.27, 0.803], [5.676, 8.517, 4.389], [1.868, 1.073, 2.901], [4.387, 3.707, 7.027], [8.83, 8.553, 3.603], [0.373, 2.753, 0.973], [4.613, 6.496, 8.722], [6.33, 3.71, 9.496], [2.244, 7.119, 10.856], [6.457, 6.263, 3.462], [0.516, 1.446, 8.636], [1.467, 0.056, 0.317], [0.163, 5.056, 6.314], [3.967, 3.401, 3.038], [5.559, 6.54, 0.642], [1.224, 3.428, 4.05], [1.963, 6.67, 7.934]]}}, "structure_relaxed_by_dft": {"cubic_cell_side_angstrom": 10.964, "positions_angstrom": {"Hf": [[2.064, 3.045, 2.239], [1.822, 9.078, 10.63], [2.136, 0.273, 7.669], [5.823, 4.893, 7.715], [1.549, 6.731, 1.906], [7.284, 0.041, 0.264], [9.388, 2.573, 1.35], [10.574, 4.668, 4.344], [3.436, 3.11, 5.38]], "In": [[5.747, 2.025, 2.785], [0.233, 10.72, 2.006], [8.146, 2.093, 5.852], [0.386, 3.272, 7.465], [9.279, 7.947, 1.53], [10.346, 5.309, 10.174], [7.478, 4.567, 3.421], [4.851, 10.581, 4.86], [4.377, 5.016, 1.532], [10.008, 10.957, 9.05], [8.25, 10.765, 3.231], [6.845, 10.615, 7.996], [7.033, 5.26, 10.88], [7.47, 7.478, 4.945], [8.232, 7.865, 8.994], [4.699, 8.081, 7.238], [0.597, 8.186, 7.983], [5.14, 8.066, 10.367], [3.395, 0.193, 1.502], [9.863, 9.408, 5.612], [2.037, 9.236, 4.617], [5.15, 8.63, 2.344], [4.606, 6.531, 4.485], [8.098, 2.681, 9.15], [8.968, 5.445, 7.137], [0.476, 1.416, 4.602], [1.576, 2.192, 10.255], [1.774, 6.31, 5.863], [2.804, 5.572, 9.462], [4.765, 2.304, 10.167]], "O": [[3.097, 2.173, 0.71], [1.854, 2.126, 6.336], [6.172, 10.886, 3.248], [1.167, 4.176, 9.4], [2.174, 4.885, 1.476], [10.921, 9.114, 9.819], [8.246, 9.925, 9.517], [8.386, 1.122, 7.722], [4.654, 1.689, 4.804], [0.118, 10.27, 7.282], [1.049, 8.75, 1.748], [3.233, 5.09, 5.038], [9.64, 3.925, 8.462], [7.719, 1.426, 1.684], [3.316, 7.831, 5.623], [7.372, 3.852, 6.872], [2.806, 10.649, 5.917], [6.318, 4.015, 1.65], [10.688, 6.382, 1.035], [8.531, 0.06, 5.253], [8.284, 7.007, 10.957], [8.79, 5.628, 5.003], [4.047, 4.297, 10.491], [0.277, 10.295, 4.213], [7.432, 5.939, 8.624], [10.011, 1.274, 2.902], [10.048, 6.739, 8.571], [6.401, 0.962, 9.599], [6.163, 8.66, 8.722], [5.315, 10.099, 6.789], [5.307, 0.979, 0.917], [3.771, 9.296, 0.442], [3.621, 6.95, 2.606], [0.768, 6.196, 3.739], [9.17, 10.049, 1.354], [2.467, 9.48, 8.703], [9.426, 4.092, 2.769], [10.117, 2.773, 5.574], [8.459, 8.228, 6.709], [3.221, 1.414, 8.951], [0.574, 8.073, 5.819], [3.562, 9.855, 3.218], [8.793, 4.061, 0.015], [9.129, 1.336, 10.528], [7.18, 2.708, 4.159], [5.865, 6.443, 6.281], [6.464, 9.241, 0.815], [5.671, 8.517, 4.395], [1.87, 1.055, 2.896], [4.364, 3.704, 7.038], [8.798, 8.535, 3.607], [0.387, 2.748, 0.97], [4.614, 6.496, 8.732], [6.319, 3.714, 9.478], [2.194, 7.093, 10.831], [6.439, 6.274, 3.457], [0.534, 1.439, 8.621], [1.48, 0.06, 0.292], [0.147, 5.047, 6.317], [3.961, 3.404, 3.052], [5.538, 6.55, 0.682], [1.245, 3.412, 4.068], [1.985, 6.652, 7.901]]}}, "run_times": ["r²SCAN response to a field in our DFT code, 4 runs (102 atoms): 33 to 44 s each on one H100."]}